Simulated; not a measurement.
{"formula": "BiIn3Te6", "space_group": "P2_1/m", "property": "Bader charges", "method": {"name": "r²SCAN+rVV10, with Bader's analysis of the density", "program": "our DFT code", "known_error": "In our tests on over 100 crystals, our DFT code's and VASP's mean charges of an element differed by 0.01 e in the median, and by about 0.3 e at most, in perchlorates, where our DFT code's match a calculation with all the electrons."}, "notes": ["Sites are numbered by element in the order of the structure's list, and are given only where an element's atoms differ by 0.05 e or more.", "A Bader charge is not an oxidation state: in a salt it's usually smaller, and in an alloy it also counts how the atoms share the space.", "Our own script averages the atoms' charges, and gives any maximum of the density on a bond between two like atoms of a non-metal or metalloid to those atoms.", "The values leave out spin–orbit coupling.", "The remaining notes are on the crystal's structure and ground state.", "Without spin–orbit coupling, the gap in r²SCAN+rVV10 of a compound of Pb, Bi or Po can be far wider than the real one, as it is in PbTe and Bi₂Te₃."], "values": {"mean_charges_e": {"Bi": 0.72, "In": 0.84, "Te": -0.54}, "charges_of_unlike_sites_e": {"In1": 0.85, "In2": 0.8, "In3": 0.86, "Te1": -0.63, "Te2": -0.55, "Te3": -0.45, "Te4": -0.49, "Te5": -0.56, "Te6": -0.56}, "mean_basin_volumes_Å3": {"Bi": 28.6, "In": 21.8, "Te": 39.2}}, "structure": {"cell": {"a": 12.458, "b": 4.265, "c": 13.889, "beta": 116.92}, "sites": [["Bi", "2e", 0.2268, 0.25, 0.2398], ["In", "2e", 0.2086, 0.25, 0.9373], ["In", "2e", 0.4576, 0.25, 0.6641], ["In", "2e", 0.8454, 0.25, 0.3108], ["Te", "2e", 0.0066, 0.25, 0.7225], ["Te", "2e", 0.2067, 0.25, 0.5665], ["Te", "2e", 0.4352, 0.25, 0.1875], ["Te", "2e", 0.6366, 0.25, 0.5903], ["Te", "2e", 0.6503, 0.25, 0.1016], ["Te", "2e", 0.8723, 0.25, 0.961]], "relaxed_in": "r²SCAN+rVV10", "starting_structure": "a calculated one from the Alexandria database"}, "ground_state": {"method": "r²SCAN+rVV10", "program": "our DFT code", "energy_above_hull_meV_per_atom": 69, "magnetic_order": "none"}, "run_times": {"this_property": ["Our DFT code, r²SCAN+rVV10 single point with Bader charges (20 atoms, 70 k-points): 31 s on 16 vCPUs (AMD EPYC)."]}}